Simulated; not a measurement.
{"formula": "VNi15Al4", "space_group": "P4/mmm", "property": "magnetic ground state among collinear orders", "method": {"name": "r²SCAN", "program": "dft", "known_error": "On metals of V to Ni other than oxides and halides in our tests, it told rightly whether a magnet has a net moment or is an antiferromagnet in 82 of 96, made strong magnets' net moments 14% too large on average, and gave moments to 13 of 22 that have no magnetic order. Its competing phases and elements may have used any of our builds. Put on one zero, their energies agreed within 0.13 meV per atom in nine of ten, but about one magnetic run in fifty ended in another state."}, "notes": ["The moments are spins alone, and a site's is that within a sphere whose radius is about 0.4 of its atom's shortest bond.", "A label such as Ni2 counts that element's sites, in the structure's order.", "Moments that are too large can reverse the polarisation's sign, as they do in iron.", "In our tests r²SCAN made most magnetic metals' net moments too large, a few by over half. A weak moment can be several times too large, and even a large one may not be real."], "caution": "Some of these results are doubtful; see the notes after them.", "values": {"magnetic_order": "ferromagnetic", "kind_of_order_is_decided_in_this_method": false, "net_moment_μB_per_formula_unit": 2.67, "magnetisation_T": 0.14, "site_moments_μB": {"V": -0.13, "Ni2": 0.38, "Ni3": 0.18, "Ni4": 0.38, "Ni5": 0.06, "Ni6": 0.31, "Al2": -0.03}, "spin_polarisation_at_fermi_level_percent": -64, "list_of_orders": [{"order": "parallel spins", "energy_meV_per_magnetic_atom": 0}, {"order": "spins opposed in none of the Ni4–Ni4 pairs at 3.53 Å and all of the Ni3–Ni3 pairs at 6.99 Å", "energy_meV_per_magnetic_atom": 0.0}, {"order": "spins opposed in 1/5 of the Ni4–Ni4 pairs at 3.53 Å and all of the Ni3–Ni3 pairs at 6.99 Å (0.3 μB on only 4/5 of the Ni)", "energy_meV_per_magnetic_atom": 10.3}]}, "structure": {"cell": {"a": 3.526, "c": 17.57}, "sites": [["V", "1a", 0, 0, 0], ["Ni", "1c", 0.5, 0.5, 0], ["Ni", "2e", 0, 0.5, 0.5], ["Ni", "2h", 0.5, 0.5, 0.1988], ["Ni", "2h", 0.5, 0.5, 0.3994], ["Ni", "4i", 0, 0.5, 0.0976], ["Ni", "4i", 0, 0.5, 0.2996], ["Al", "2g", 0, 0, 0.2006], ["Al", "2g", 0, 0, 0.3998]], "relaxed_in": "r²SCAN", "starting_structure": "a calculated one from the Materials Project"}, "ground_state": {"method": "r²SCAN", "program": "dft", "energy_above_hull_meV_per_atom": 0}, "notes_on_the_results": {"notes": ["By their coarse meshes of k-points, the list's energies can be several meV off.", "The polarisation is averaged over about 0.1 eV, and is negative since it favours the minority spin.", "The magnetic order is undecided, since the lowest states are too close to rank with confidence. One of them has opposed spins and no net moment, and the values are for another.", "This is the lowest state found from 38 collinear starts. The list's distances and energies, per magnetic atom, are from rougher runs with fewer k-points, on the structure relaxed from parallel spins. With the full k-points, and relaxed only where that promised a gain, the best other state lies 0.4 meV per magnetic atom higher. The list leaves out the state without moments, which lies at +25. The atoms that count as magnetic here are 53% of the Ni."]}}